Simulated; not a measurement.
{"formula": "MgSiO3", "space_group": "R-3", "property": "the elastic constants, and the bulk, shear and Young's moduli", "method": {"name": "small strains, starting from the crystal as relaxed in r²SCAN+rVV10", "program": "our DFT code", "run_in": "r²SCAN+rVV10", "as_run": ["Our DFT code strained the relaxed crystal, in r²SCAN+rVV10."], "in_general": "The cell is strained slightly along each independent direction, its atoms are relaxed, and the elastic constants are read from the stresses, in the ground state's own method and magnetic order. The moduli are Hill's means for a dense polycrystal at 0 K. They say how a perfect crystal gives at first, and nothing of when it yields or breaks. Our DFT code, VASP or ABINIT gives the forces and stresses, and our own scripts fit the constants to them. Outside our DFT code they also relax the atoms, and they correct VASP's stress for its cutoff."}, "notes": ["Our DFT code strained the relaxed crystal, in r²SCAN+rVV10."], "values": {"bulk_modulus_in_GPa": 216, "shear_modulus_in_GPa": 137, "Young's_modulus_in_GPa": 338}, "structure": {"cell": {"a": 4.724, "c": 13.521}, "sites": [["Mg", "6c", 0, 0, 0.1405], ["Si", "6c", 0, 0, 0.3424], ["O", "18f", 0.0113, 0.3804, 0.9262]], "relaxed_in": "r²SCAN+rVV10", "starting_structure": "a calculated one from the Materials Project"}, "notes_on_the_results": {"notes": ["Elastic constants in GPa (atoms relaxed under strains of about 1%, x along a and y in the plane of a and b): C₁₁ = 470, C₁₂ = 155, C₁₃ = 84.9, C₃₃ = 382, C₄₄ = 112, C₁₄ = 16.8, C₁₅ = 28.8.", "A polycrystal, by Hill's mean: bulk modulus 216 GPa, shear modulus 137 GPa, Young's modulus 338 GPa, Poisson's ratio 0.24."]}, "run_times": {"this_calculation": ["Our DFT code, r²SCAN+rVV10 relaxation in a fixed cell for the elastic constants, 4 runs (10 atoms, 6×6×6 k-mesh, 5 steps): 13 to 50 s each on 16 vCPUs, summing to 89 s."]}}